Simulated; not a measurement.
{"formula": "Li2HgNiF6", "space_group": "P2_1/c", "property": "relaxed structure and formation energy", "method": {"name": "r²SCAN+U (U = 2.4 eV on Ni)", "program": "dft", "known_error": "On oxides and halides with a U in our tests, it missed measured formation enthalpies by 0.03 eV per atom and volumes by 1% on average. Its competing phases and elements may have used any of our builds. Put on one zero, their energies agreed within 0.13 meV per atom in nine of ten, but about one magnetic run in fifty ended in another state."}, "notes": ["A learned potential took the relaxation's first steps, and DFT finished it. No distortion of lower symmetry was looked for, except any that an order of spins or orbitals brings, so the crystal may be unstable against one.", "The values with spin–orbit coupling rest on a further run, with no atom moved and the spins started along c. All the others leave it out.", "The hull is built from a list of measured and predicted phases of these elements, in the same method. Most of those were relaxed by a learned potential and then loosely by DFT, which in a few left the potential's cell as it was.", "The energies of the metals with a U, and of O₂, F₂ and Cl₂, each have a shift that is fitted to measured formation enthalpies.", "In our tests on fluorides of Cr and Co, the method favoured the metal's higher valence by about 0.2 eV per metal atom, which bears on the energy above the hull.", "A label such as F1 counts that element's sites, in the structure's order.", "The formation energy is relative to bcc Li, solid Hg, Ni's fitted energy and F₂'s fitted energy.", "Our list of phases has no other structure of this formula, so none was compared.", "Its gap is called direct or indirect in the zone of the magnetic cell, which is twice as large as the crystal's primitive cell and folds its bands.", "In our tests on five chlorides and bromides, the gap in r²SCAN with a U was up to 1.5 eV too narrow. We have tested no fluoride, whose gap may be several eV too narrow.", "r²SCAN+U can choose the wrong magnetic order, or give one to a crystal that really has none."], "caution": "Some of these results are doubtful; see the notes after them.", "values": {"formation_energy_eV_per_atom": -2.401, "energy_above_hull_meV_per_atom": 53, "band_gap_eV": 2.64, "gap_is_direct": true, "least_direct_gap_eV": 2.64, "density_g_per_cm3": 5.67, "volume_Å3_per_atom": 11.34, "magnetic_order": "antiferromagnetic", "kind_of_order_is_decided_in_this_method": false, "net_moment_μB_per_formula_unit": 0.0, "formation_energy_with_spin_orbit_eV_per_atom": -2.395, "band_gap_with_spin_orbit_eV": 2.6, "dimensions_of_bonding": 3, "is_polar": false, "nearest_neighbours_Å": {"Li–F": 1.86, "Ni–F": 1.98, "Hg–F": 2.16}, "neighbours": {"Li": "5 F (4 at 1.86 to 1.97 and 1 at 2.64 Å) [1 more F at 2.89 Å]", "Hg": "6 F (2 at 2.16, 2 at 2.37 and 2 at 2.50 Å) [HgF₆ octahedron, uneven bonds, angles 79 to 101°]", "Ni": "6 F (2 at 1.98, 2 at 1.99 and 2 at 2.06 Å) [NiF₆ octahedron, angles 85 to 95°]", "F1": "2 Li at 1.93 and 1.97 Å, 1 Ni at 2.06 Å and 1 Hg at 2.50 Å", "F2": "2 Li at 1.93 and 2.64 Å, 1 Ni at 1.98 Å and 1 Hg at 2.16 Å", "F3": "1 Li at 1.86 Å, 1 Ni at 1.99 Å and 1 Hg at 2.37 Å"}, "shortest_distances_of_other_pairs_Å": {"Li–Ni": 3.16, "Li–Hg": 3.22, "Li–Li": 3.54, "Hg–Ni": 3.76}, "lowest_mixture_of_other_formulas": [{"formula": "LiF", "space_group": "Fm-3m", "share_of_atoms": 0.4, "formation_energy_eV_per_atom": -3.182, "structure_is_from": "the Materials Project"}, {"formula": "HgF2", "space_group": "Fm-3m", "share_of_atoms": 0.3, "formation_energy_eV_per_atom": -1.628, "structure_is_from": "the Materials Project"}, {"formula": "NiF2", "space_group": "P4_2/mnm", "share_of_atoms": 0.3, "formation_energy_eV_per_atom": -2.309, "structure_is_from": "the Materials Project"}], "energy_above_that_mixture_meV_per_atom": 53}, "structure": {"cell": {"a": 5.305, "b": 5.323, "c": 9.562, "beta": 122.85}, "sites": [["Li", "4e", 0.2079, 0.0128, 0.7379], ["Hg", "2a", 0, 0, 0], ["Ni", "2d", 0.5, 0, 0.5], ["F", "4e", 0.139, 0.1411, 0.2821], ["F", "4e", 0.2318, 0.644, 0.0636], ["F", "4e", 0.476, 0.1825, 0.1017]], "relaxed_in": "r²SCAN+U (U = 2.4 eV on Ni)", "before_relaxation": {"source": "a calculated one from the Alexandria database", "space_group": "P2_1/c", "cell": {"a": 5.408, "b": 5.416, "c": 9.738, "beta": 123.23}, "sites": [["Li", "4e", 0.2097, 0.0149, 0.7388], ["Hg", "2a", 0, 0, 0], ["Ni", "2d", 0.5, 0, 0.5], ["F", "4e", 0.1397, 0.1352, 0.2802], ["F", "4e", 0.2351, 0.6423, 0.0643], ["F", "4e", 0.4707, 0.1829, 0.098]]}}, "notes_on_the_results": {"notes": ["The lowest orders that were compared lie within 1 meV per magnetic atom of each other, so in this method the crystal would order only below about 10 K, if at all, unless other pairs of spins couple more strongly.", "Through its 5 F, Li shares edges with 1 Li, 1 Hg and 1 Ni, and corners with 2 Li (Li–F–Li 131°), 3 Hg and 3 Ni. Through its 6 F, Hg shares edges with 2 Li, and corners with 6 Li and 6 Ni. Through its 6 F, Ni shares edges with 2 Li, and corners with 6 Li and 6 Hg.", "The magnetic order is undecided, since the lowest states are too close to rank with confidence.", "The gap depends on the order: in r²SCAN+U and on the same k-points, another state, with a net moment of 2.0 μB per formula unit, has a gap that is 0.11 eV narrower.", "Occupations of the d shells' natural orbitals, out of 1 for each spin, with U = 2.4 eV on Ni: Ni, majority 1.00 × 4, 0.99 and minority 1.00 × 3, 0.11, 0.10."]}, "run_times": {"relaxation_and_ground_state": ["The learned potential PET-OMat, first guess at the structure, which DFT may not use (20 atoms): 9 s on 4 vCPUs (AMD EPYC).", "r²SCAN+U single point, 6 runs (20 atoms): from 5 s (36 k-points, light settings) to 10 s (36 k-points, spin-polarised) on 4 vCPUs (AMD EPYC), summing to 47 s.", "r²SCAN+U single point, 10 runs (spin-polarised): from 4 s (20 atoms, 36 k-points, light settings) to 26 s (40 atoms, 96 k-points) on 16 vCPUs (AMD EPYC), summing to 87 s.", "r²SCAN+U relaxation (20 atoms, 36 k-points, spin-polarised, 6 steps): 7 s on 16 vCPUs (AMD EPYC).", "r²SCAN+U single point with band energies, 3 runs (40 atoms, spin-polarised): from 12 s (18 k-points, bands at 11 k-points) to 48 s (96 k-points, bands at 68 k-points) on 16 vCPUs (AMD EPYC), summing to 98 s.", "r²SCAN+U+SOC single point with band energies (40 atoms, 18 k-points, bands at 11 k-points): 37 s on 16 vCPUs (AMD EPYC).", "Together these used 65 vCPU-minutes."]}}